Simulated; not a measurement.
{"formula": "ZrMo2O8", "space_group": "C2/c", "property": "Bader charges", "method": {"name": "r²SCAN, with Bader's analysis of the density", "program": "our DFT code", "known_error": "In our tests on over 100 crystals, our DFT code's and VASP's mean charges of an element differed by 0.01 e in the median, and by about 0.3 e at most, in perchlorates, where our DFT code's match a calculation with all the electrons."}, "notes": ["Sites are numbered by element in the order of the structure's list, and are given only where an element's atoms differ by 0.05 e or more.", "A Bader charge is not an oxidation state: in a salt it's usually smaller, and in an alloy it also counts how the atoms share the space.", "Our own script averages the atoms' charges, and gives any maximum of the density on a bond between two like atoms of a non-metal or metalloid to those atoms.", "The remaining notes are on the crystal's structure and ground state.", "In a wide-gap oxide of Ti, V, Nb, Ta, Mo or W, the gap in r²SCAN is typically 0 to 15% below the measured edge of absorption, by our tests."], "values": {"mean_charges_e": {"Zr": 2.75, "Mo": 2.79, "O": -1.04}, "charges_of_unlike_sites_e": {"O1": -1.15, "O2": -0.8, "O3": -1.03, "O4": -1.18}, "mean_basin_volumes_Å3": {"Zr": 9.7, "Mo": 9.7, "O": 14.2}}, "structure": {"cell": {"a": 11.483, "b": 7.919, "c": 7.48, "beta": 122.29}, "sites": [["Zr", "4e", 0, 0.0198, 0.25], ["Mo", "8f", 0.2172, 0.2782, 0.7584], ["O", "8f", 0.0939, 0.1134, 0.5805], ["O", "8f", 0.1324, 0.4619, 0.6655], ["O", "8f", 0.1465, 0.2036, 0.2871], ["O", "8f", 0.1536, 0.1646, 0.9384]], "relaxed_in": "r²SCAN", "starting_structure": "a measured one from the Crystallography Open Database"}, "ground_state": {"method": "r²SCAN", "program": "our DFT code", "energy_above_hull_meV_per_atom": 0, "magnetic_order": "none"}, "run_times": {"this_property": ["Our DFT code, r²SCAN single point with Bader charges (22 atoms, 144 k-points): 12 s on 16 vCPUs (Intel Xeon)."]}}